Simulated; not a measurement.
{"material": "amorphous SiO₂/largely crystalline HfO₂ with an oxide layer of 75% Y and 25% Ge", "family": "dipole layers between amorphous silica and largely crystalline hafnia", "design": {"dopant": "Y", "codopant": "Ge", "share": 25}, "added_cations_1e14_per_cm2": {"Ge": 1.81, "Y": 5.44}, "method": "Learned potentials made this structure. NEP89 quenched the two films, and PET-MAD relaxed them, and then, with every mass set to 25 u, melted the middle of the stack at 5000 K, held it at 3200 K for 4.5 ps, cooled it to 1400 K in 9 ps and then to 100 K, and relaxed it. r²SCAN at 500 eV (PAW, Γ point, dipole correction) then relaxed it for up to 12 steps, towards 0.12 eV/Å. Atoms tagged 0 stayed where the potentials put them, and those tagged 2 moved as one body. The undoped stacks' and crystalline oxides' values were calculated beforehand in the DFT code, with the same PAW files. A threshold shift is the vacuum step of a blank, which is the same stack with a layer of HfO₂, less this stack's.", "check_against_measurements": "This method missed its check: for six elements, differences between mean shifts were 0.32 V off, where 0.25 was allowed and predicting no change gives 0.44. That supports a large change's direction, and not its size. The other quantities are unchecked. No measured shift was compared for Ge. Measured with Y alone, in other stacks: −0.14 V for 0.1 nm of its oxide, and −0.22 V for 0.7 nm (Zheng et al., IEEE Transactions on Electron Devices, 2022).", "limits": "There is no silicon channel, gate metal or fixed charge, and the layer was put at the interface by hand. The potentials have no explicit long-range electrostatics. PET-MAD's energies favour large dipoles more than r²SCAN's do, so it probably exaggerates differences between layers. The slab's free faces can set its gap. The melt's height is fixed by an assumed volume for each oxide, which the added thickness mostly repeats.", "note": "This is one small glass. Its step scatters from glass to glass by 0.6 to 1.2 V, depending on the layer, so only the mean of many is a prediction. A state's shares are as the DFT code divides it among the atoms, and another division would give other shares.", "zero_of_the_shifts": "The blank only adds HfO₂ to HfO₂, which should shift nothing, yet its vacuum step lies 0.26 ± 0.05 V from that of the stack with no layer, for an unknown cause. So the zero of these shifts is unsure by about that much, and those from the blank were mostly more negative than the measured ones.", "threshold_shift_of_all_cells_V": {"mean": -0.322, "standard_error": 0.075, "cells": 128, "mean_from_the_stack_with_no_layer": -0.057}, "r2SCAN": {"vacuum_step_hafnia_less_silica_eV": -1.978, "slab_gap_eV": 3.354, "highest_filled_state_shares": {"Si": 0.0, "O": 0.96, "Hf": 0.02, "Y": 0.02, "Ge": 0.01}, "lowest_empty_state_shares": {"Si": 0.0, "O": 0.47, "Hf": 0.53, "Y": 0.0, "Ge": 0.0}, "threshold_shift_V": 0.818, "largest_force_left_eV_per_angstrom": 0.252, "dopants": {"Ge": {"effective_coordination_number": 4.2, "oxygen_bond_angstrom": 1.807, "share_of_its_oxygens_on_Si": 0.22, "share_of_its_oxygens_on_Hf": 0.67}, "Y": {"effective_coordination_number": 5.66, "oxygen_bond_angstrom": 2.287, "share_of_its_oxygens_on_Si": 0.43, "share_of_its_oxygens_on_Hf": 0.68}}, "Si_O_Si_bridges": 42, "oxygens_on_one_Si": 13, "O_O_bonds": 0}, "structure_from_the_learned_potentials": {"cell_angstrom": [10.5, 10.5, 30.0], "elements": "Si Si O O Si O Si O Si Si O O O O O O Si O O Si O O Si O O O O O Si O O O O Si O O Si Si O O Si O Si Si O O Si Si O O O O O O Si O O O O O O O Si O O Si O Si Si O O Si O O O O O O Hf O Hf O O O Hf O O O O O O O Hf O O Hf O O O Hf O Hf Hf Hf Hf O Hf O Hf Hf O Hf O O O O O Hf O O Hf Hf O O Hf Hf O O O O O O O O O Hf Hf O O O Hf O Hf Hf Y O O Ge Y O Y Y Y O O O O O O Y O Ge O O O", "tags": "010100001110000111011110010011111110011000011100010101100011100111101110222111122111211111221222111121221221211221212112212121111211122211211112111111111111111111111", "positions_angstrom": [[4.026, 0.804, 6.442], [9.011, 4.34, 10.998], [7.85, 9.579, 5.596], [6.769, 7.329, 10.177], [6.425, 9.243, 6.353], [7.815, 1.216, 8.809], [9.622, 6.257, 6.271], [5.628, 2.714, 9.089], [5.258, 6.557, 14.003], [2.538, 2.344, 11.198], [9.955, 7.879, 15.855], [0.784, 2.546, 5.751], [5.471, 4.987, 5.802], [0.204, 5.222, 5.57], [9.85, 6.064, 7.889], [4.375, 7.016, 8.935], [7.053, 2.322, 9.712], [2.203, 9.852, 9.842], [6.724, 6.075, 7.863], [5.866, 6.381, 9.203], [10.344, 4.833, 10.208], [3.207, 4.946, 10.156], [0.1, 9.273, 16.391], [9.876, 7.841, 5.924], [8.093, 5.905, 5.761], [3.844, 10.45, 14.575], [2.8, 4.302, 5.69], [1.184, 4.244, 7.763], [7.339, 6.927, 11.631], [4.0, 2.902, 10.852], [1.581, 6.471, 8.904], [1.907, 1.848, 9.791], [6.878, 1.745, 11.212], [4.511, 3.95, 9.556], [5.683, 5.019, 10.055], [3.598, 0.368, 7.975], [8.024, 10.09, 8.719], [3.006, 6.453, 9.663], [6.16, 6.951, 12.721], [4.524, 2.376, 6.286], [1.084, 0.961, 6.054], [5.212, 10.276, 5.969], [9.383, 9.387, 6.165], [9.364, 9.156, 11.503], [9.425, 3.622, 12.435], [2.776, 1.254, 12.392], [1.238, 4.073, 6.151], [2.177, 0.593, 8.764], [4.113, 4.438, 7.942], [5.217, 0.267, 12.445], [6.049, 7.687, 5.955], [3.674, 6.307, 13.664], [2.629, 0.649, 5.573], [8.535, 9.634, 10.194], [6.122, 1.617, 12.608], [6.734, 9.429, 7.955], [9.28, 9.691, 7.771], [1.032, 0.646, 7.642], [8.192, 3.482, 9.922], [9.438, 10.451, 16.363], [2.742, 7.45, 10.909], [10.432, 10.447, 5.472], [4.257, 4.004, 6.385], [9.433, 10.255, 12.679], [8.014, 5.447, 11.648], [2.006, 8.85, 11.094], [0.41, 8.698, 11.284], [0.467, 5.274, 8.783], [3.701, 0.073, 12.978], [8.535, 7.897, 12.075], [2.807, 9.268, 12.518], [6.55, 6.152, 6.268], [5.521, 9.833, 23.716], [7.986, 8.414, 22.373], [2.971, 9.956, 23.829], [2.575, 6.643, 16.566], [5.375, 2.908, 13.212], [0.201, 1.139, 21.805], [5.847, 2.824, 17.514], [10.494, 9.984, 23.872], [9.822, 1.41, 23.519], [4.238, 9.584, 19.537], [0.163, 8.286, 21.779], [9.272, 9.95, 19.515], [9.589, 4.747, 23.386], [9.911, 6.742, 18.682], [9.173, 4.764, 15.254], [6.749, 8.864, 17.832], [1.341, 4.564, 14.392], [0.232, 5.026, 21.682], [3.082, 6.614, 23.757], [8.01, 4.562, 22.202], [4.665, 1.107, 19.861], [0.586, 3.073, 23.666], [8.455, 6.439, 23.847], [6.742, 10.018, 22.146], [6.705, 10.08, 20.158], [6.439, 1.782, 19.167], [4.49, 6.814, 19.209], [2.546, 4.672, 16.847], [5.55, 1.357, 21.91], [5.838, 9.453, 16.117], [4.225, 8.296, 23.267], [1.915, 3.069, 22.14], [7.68, 0.297, 18.454], [2.738, 8.323, 21.853], [1.627, 10.019, 22.223], [7.287, 6.715, 20.198], [4.277, 1.11, 23.52], [0.308, 1.22, 19.466], [9.052, 4.378, 19.362], [9.648, 8.089, 23.424], [0.395, 6.499, 23.728], [5.544, 8.246, 21.634], [2.816, 4.861, 21.912], [1.474, 6.861, 20.081], [5.803, 1.8, 24.528], [4.34, 4.736, 19.708], [6.291, 4.293, 19.117], [8.673, 3.019, 24.228], [6.951, 6.388, 22.329], [0.476, 5.006, 19.537], [8.061, 0.929, 22.798], [0.426, 4.626, 17.333], [4.345, 4.997, 23.421], [8.681, 0.276, 14.384], [1.39, 9.992, 20.115], [3.114, 3.082, 15.6], [3.822, 9.257, 16.803], [3.502, 3.074, 23.59], [7.429, 3.107, 16.339], [1.082, 1.603, 17.667], [4.432, 4.308, 17.568], [5.574, 6.826, 23.703], [2.755, 1.205, 21.998], [1.709, 6.523, 22.158], [9.527, 6.115, 16.645], [4.189, 1.549, 17.942], [6.034, 4.352, 24.208], [0.961, 2.997, 20.215], [5.828, 8.229, 19.588], [6.48, 0.756, 16.802], [10.461, 8.402, 19.67], [6.863, 2.867, 23.288], [2.88, 8.115, 18.445], [2.429, 4.818, 18.878], [5.167, 7.804, 15.032], [0.35, 3.454, 13.508], [2.775, 0.955, 16.368], [5.738, 5.154, 14.613], [7.42, 3.869, 14.289], [9.742, 2.799, 16.684], [3.514, 4.077, 13.61], [10.178, 2.139, 14.544], [5.326, 5.182, 21.647], [1.336, 9.732, 15.462], [7.71, 5.992, 17.414], [9.088, 1.756, 18.524], [0.788, 8.951, 17.854], [2.918, 8.156, 14.947], [7.292, 9.506, 14.762], [7.677, 5.373, 19.054], [1.636, 3.352, 12.143], [3.902, 2.897, 20.333], [7.363, 1.595, 13.714]]}, "structure_after_r2SCAN": {"cell_angstrom": [10.5, 10.5, 30.0], "elements": "Si Si O O Si O Si O Si Si O O O O O O Si O O Si O O Si O O O O O Si O O O O Si O O Si Si O O Si O Si Si O O Si Si O O O O O O Si O O O O O O O Si O O Si O Si Si O O Si O O O O O O Hf O Hf O O O Hf O O O O O O O Hf O O Hf O O O Hf O Hf Hf Hf Hf O Hf O Hf Hf O Hf O O O O O Hf O O Hf Hf O O Hf Hf O O O O O O O O O Hf Hf O O O Hf O Hf Hf Y O O Ge Y O Y Y Y O O O O O O Y O Ge O O O", "tags": "010100001110000111011110010011111110011000011100010101100011100111101110222111122111211111221222111121221221211221212112212121111211122211211112111111111111111111111", "positions_angstrom": [[4.026, 0.804, 6.442], [9.032, 4.306, 10.929], [7.85, 9.579, 5.596], [6.842, 7.284, 10.157], [6.425, 9.243, 6.353], [7.815, 1.216, 8.809], [9.622, 6.257, 6.271], [5.628, 2.714, 9.089], [5.299, 6.602, 13.898], [2.386, 2.35, 11.137], [10.083, 7.786, 15.264], [0.784, 2.546, 5.751], [5.471, 4.987, 5.802], [0.204, 5.222, 5.57], [9.85, 6.064, 7.889], [4.395, 7.036, 9.008], [7.109, 2.405, 9.609], [2.263, 9.824, 9.782], [6.724, 6.075, 7.863], [5.884, 6.367, 9.215], [10.365, 4.906, 10.227], [3.281, 4.999, 10.269], [0.092, 9.186, 15.925], [9.876, 7.841, 5.924], [8.093, 5.905, 5.761], [4.067, 10.581, 14.327], [2.8, 4.302, 5.69], [1.184, 4.244, 7.763], [7.432, 6.899, 11.601], [3.862, 2.841, 10.701], [1.633, 6.427, 8.853], [1.741, 1.804, 9.771], [7.067, 1.907, 11.137], [4.506, 3.942, 9.537], [5.703, 4.99, 10.049], [3.598, 0.368, 7.975], [8.024, 10.09, 8.719], [3.007, 6.468, 9.69], [6.295, 7.055, 12.714], [4.524, 2.376, 6.286], [1.084, 0.961, 6.054], [5.212, 10.276, 5.969], [9.383, 9.387, 6.165], [9.33, 9.207, 11.528], [9.461, 3.505, 12.291], [2.69, 1.266, 12.321], [1.238, 4.073, 6.151], [2.177, 0.593, 8.764], [4.113, 4.438, 7.942], [5.185, 0.428, 12.065], [6.049, 7.687, 5.955], [3.774, 6.375, 13.345], [2.629, 0.649, 5.573], [8.501, 9.638, 10.202], [6.097, 1.74, 12.368], [6.734, 9.429, 7.955], [9.28, 9.691, 7.771], [1.032, 0.646, 7.642], [8.242, 3.587, 9.728], [9.304, 10.194, 16.127], [2.583, 7.43, 10.913], [10.432, 10.447, 5.472], [4.257, 4.004, 6.385], [9.164, 10.237, 12.742], [7.984, 5.349, 11.675], [1.995, 8.898, 11.057], [0.426, 8.951, 11.358], [0.467, 5.274, 8.783], [3.758, 0.149, 12.752], [8.719, 7.773, 11.964], [2.928, 9.29, 12.397], [6.55, 6.152, 6.268], [5.544, 9.644, 23.197], [8.009, 8.224, 21.855], [2.994, 9.767, 23.31], [2.505, 6.593, 16.245], [5.395, 3.103, 12.84], [0.23, 0.944, 21.299], [5.926, 2.727, 16.95], [10.517, 9.795, 23.354], [9.845, 1.221, 23.001], [4.242, 9.434, 19.098], [0.192, 8.087, 21.282], [9.222, 9.704, 19.119], [9.612, 4.558, 22.868], [9.917, 6.562, 18.178], [9.395, 4.733, 14.612], [6.547, 8.866, 17.355], [1.5, 4.877, 14.2], [0.228, 4.866, 21.159], [3.105, 6.425, 23.238], [8.033, 4.372, 21.684], [4.799, 0.912, 19.254], [0.609, 2.884, 23.147], [8.478, 6.25, 23.328], [6.765, 9.829, 21.628], [6.671, 9.966, 19.654], [6.526, 1.658, 18.573], [4.475, 6.661, 18.711], [2.533, 4.604, 16.278], [5.573, 1.168, 21.392], [5.456, 9.623, 15.767], [4.248, 8.107, 22.749], [1.938, 2.88, 21.622], [7.764, 0.093, 17.958], [2.761, 8.134, 21.335], [1.65, 9.83, 21.704], [7.338, 6.564, 19.621], [4.3, 0.921, 23.001], [0.327, 1.021, 19.066], [9.091, 4.19, 18.646], [9.67, 7.9, 22.906], [0.418, 6.31, 23.21], [5.572, 8.055, 21.125], [2.839, 4.672, 21.394], [1.464, 6.669, 19.581], [5.826, 1.611, 24.009], [4.357, 4.568, 19.126], [6.341, 4.221, 18.498], [8.696, 2.83, 23.71], [6.974, 6.199, 21.811], [0.529, 4.83, 19.022], [8.084, 0.74, 22.28], [0.48, 4.529, 16.826], [4.368, 4.808, 22.903], [8.176, 0.134, 14.385], [1.401, 9.753, 19.617], [3.117, 3.058, 15.043], [3.498, 9.239, 16.397], [3.524, 2.885, 23.072], [7.541, 3.194, 15.916], [1.104, 1.502, 17.328], [4.414, 4.09, 17.063], [5.597, 6.637, 23.185], [2.778, 1.016, 21.48], [1.732, 6.334, 21.64], [9.685, 6.056, 16.107], [4.436, 1.175, 17.19], [6.056, 4.163, 23.689], [0.966, 2.837, 19.758], [5.818, 8.058, 19.078], [6.862, 0.7, 16.161], [10.436, 8.196, 19.189], [6.886, 2.678, 22.77], [2.824, 8.047, 18.06], [2.44, 4.622, 18.372], [4.991, 7.774, 14.974], [0.304, 3.716, 13.539], [2.586, 1.027, 15.806], [5.783, 5.194, 14.466], [7.418, 3.961, 13.83], [9.705, 2.737, 16.464], [3.5, 4.228, 13.064], [10.588, 2.276, 14.529], [5.359, 4.976, 21.126], [1.259, 9.775, 15.0], [7.836, 5.959, 16.785], [9.124, 1.557, 18.22], [0.724, 8.79, 17.383], [2.757, 8.015, 14.608], [6.824, 9.362, 14.302], [7.746, 5.275, 18.412], [1.588, 3.438, 12.045], [3.983, 2.67, 19.673], [7.182, 1.66, 13.597]]}, "run_times": ["melt and quench of 2 cells with the learned potential PET-MAD, 64 runs (165 atoms): 2,286 to 6,324 s each on 4 vCPUs (AMD EPYC, Intel Xeon).", "r²SCAN relaxation, 128 runs (165 atoms): 93 to 1,275 s each on 16 vCPUs (AMD EPYC, Intel Xeon).", "HSE06 single point, 4 runs (165 atoms): 415 to 929 s each on 16 vCPUs (AMD EPYC, Intel Xeon)."]}